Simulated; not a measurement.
{"formula": "Sr5Ir2Ga5", "space_group": "C2/m", "property": "optical response and colour of a metal", "method": {"name": "r²SCAN", "program": "dft", "known_error": "In our tests on 21 metals, its reflectance near 633 nm missed the measured one by 4 percentage points in the median, but by 19 to 28 in copper, TiN and AuAl₂, and in an earlier test by 38 in VN."}, "notes": ["The spectrum is that of independent particles, without local fields or spin–orbit coupling. The free electrons' damping isn't calculated, but taken as 0.1 eV. The transitions between bands are smeared by 0.1 eV, and their lifetimes, which would smooth peaks and dips, are left out.", "A reflectance is a flat surface's at normal incidence, and the colour is that of its mirror reflection in daylight. They and ε are means over polarisations. The film is free-standing and has that mean ε, and the sunlight is AM1.5G. The sphere is far smaller than the wavelength, and a value for a range is a mean over photon energy.", "The lowest plasmon is taken as the first energy at which ε₁ rises through zero with an ε₂ under 2, or under 5 if that zero is sharp. The strongest peak of energy loss can lie far higher. Over 8 eV ε₁ often grazes zero, so the plasmon can be many eV wide, and another zero could have counted. Its energy hasn't been tested against measurement."], "values": {"unscreened_plasma_energy_of_free_electrons_eV": 2.83, "least_unscreened_plasma_energy_over_polarisations_eV": 1.81, "polarisation_of_plasmon_and_onset": "in the direction in which the crystal conducts best", "lowest_plasmon_eV": 11.24, "interband_onset_eV": null, "reflectance_percent": {"450 nm": 47, "550 nm": 50, "633 nm": 52, "650 nm": 55}, "permittivity_at_633_nm": {"ε1": -4.9, "ε2": 10}, "interband_ε2": {"0.5 eV": 83, "0.75 eV": 43, "1 eV": 24, "1.25 eV": 20, "1.5 eV": 17, "2 eV": 10, "3 eV": 6.8, "5 eV": 3.1}, "plasmonic_quality_−ε1/ε2_at_633_nm": 0.48, "colour_CIELAB": {"L*": 76, "a*": 1, "b*": 3, "C*": 3}, "sunlight_absorbed_by_an_opaque_piece_percent": 40, "daylight_through_a_10_nm_film_percent": 42, "width_of_hyperbolic_range_eV": 0.0, "absorption_of_a_small_sphere_in_water_um2_per_um3": {"400 to 700 nm": 29, "700 to 1350 nm": 7.5}, "mean_interband_ε2_from_800_to_2500_nm": 32}, "structure": {"cell": {"a": 16.265, "b": 4.254, "c": 11.965, "beta": 126.73}, "sites": [["Sr", "2a", 0, 0, 0], ["Sr", "4i", 0.3067, 0, 0.4242], ["Sr", "4i", 0.3778, 0, 0.1805], ["Ir", "4i", 0.3923, 0, 0.7414], ["Ga", "2c", 0, 0, 0.5], ["Ga", "4i", 0.0675, 0, 0.316], ["Ga", "4i", 0.2956, 0, 0.838]], "relaxed_in": "r²SCAN", "starting_structure": "a calculated one from the Alexandria database"}, "ground_state": {"method": "r²SCAN", "program": "dft", "energy_above_hull_meV_per_atom": 109, "magnetic_order": "none"}, "notes_on_the_results": {"notes": ["The free electrons' plasma energy is 2.83 eV (3.9 along b, 2.4 along a and 1.8 perpendicular to the ab plane). The plasmon is given for light polarised in the direction in which the crystal conducts best. That polarisation's ε₁ first rises through zero at 5.40 eV, but with an ε₂ of 2.6 that is too damped to count as a plasmon. With such a loss a zero counts only if its width is under a fifth of its energy, and this one's width is 5.36 eV. The lowest zero that is sharp, or has little loss, is the plasmon at 11.24 eV.", "Up to 8 eV, the mean ε₂ of the transitions between bands has a local peak of 3.4 at 6.6 eV. For light polarised in the direction in which the crystal conducts best, the ε₂ of the transitions between bands is already over 1 at 0.3 eV, the lowest energy that is looked at, so no onset is given. A clear window, in which it stays under 1 just above the plasmon, is looked for only where the plasmon lies under 5 eV.", "At 633 nm, by axis, ε is −7.4 + 11i along b, −6.7 + 13i at 16° from a and −0.55 + 6.3i at 53° from c. Depending on the polarisation, the reflectance runs from 37 to 61%, a contrast of 24 points.", "Between 0.5 and 5 eV, a small sphere of it in water absorbs with its most prominent peak at 4.71 eV, where its cross-section for each volume is 107 μm² per μm³ and ε is −2.8 + 3.8i for the polarisation that absorbs most. The sphere's plasmon needs ε₁ near −3.5 and a small ε₂.", "From 4.50 eV to 7.65 eV, ε₁ is negative for one polarisation and positive for another, and that is the widest of several such stretches. But to count as hyperbolic it has to be larger in size than ε₂ in both, and no such range is 0.05 eV wide. Within that stretch it comes nearest at 5.92 eV, where ε is −1.1 + 2.6i at 26° from c and 1.4 + 3.2i at 62° from a."]}, "run_times": {"this_property": ["r²SCAN single point with independent-particle optics (12 atoms, 200 k-points, 100-point k-mesh for the optics, 202 bands, k·p interpolation between the k-points): 81 s on 16 vCPUs (Intel Xeon)."]}}